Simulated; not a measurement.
{"formula": "C18H26N2O20Yb2", "space_group": "P-1", "property": "magnetic ground state among collinear orders", "method": {"name": "r²SCAN+rVV10", "program": "dft", "known_error": "On compounds of Ce, Yb and the actinides in our tests, it told rightly whether a magnet has a net moment or is an antiferromagnet in 29 of 41, and gave moments to 30 of 43 that have no magnetic order. Its competing phases and elements may have used any of our builds. Put on one zero, their energies agreed within 0.13 meV per atom in nine of ten, but about one magnetic run in fifty ended in another state."}, "notes": ["The formula unit of a net moment is YbC₉O₁₀NH₁₃.", "The moments are spins alone, and a site's is that within a sphere whose radius is about 0.4 of its atom's shortest bond.", "The values with spin–orbit coupling rest on a further run, with no atom moved and the spins started along c. All the others leave it out.", "r²SCAN binds trivalent Yb too weakly, by about 0.6 eV for each Yb atom beyond its usual error, and divalent YbCl₂ by 0.4, in our tests against measurement. It also puts Yb's filled 4f levels too high, which narrows the gap of a compound of divalent Yb or closes it.", "Beside the open 4f shell of trivalent Ce, Eu or Yb, the gap in r²SCAN+rVV10 usually opens at the 4f levels, and was 4 to 8 times too narrow in our tests on five oxides.", "With spin–orbit coupling a gap in r²SCAN+rVV10 is usually too narrow, so it needn't be nearer the real one than the gap without."], "caution": "Some of these results are doubtful; see the notes after them.", "structure": {"cell": {"a": 5.27, "b": 8.625, "c": 15.114, "alpha": 107.82, "beta": 90.74, "gamma": 95.22}, "sites": [["N", "2i", 0.1494, 0.1455, 0.3879], ["H", "2i", 0.0855, 0.2256, 0.2747], ["H", "2i", 0.0576, 0.0163, 0.6447], ["H", "2i", 0.0368, 0.9017, 0.8972], ["H", "2i", 0.2911, 0.8781, 0.1567], ["H", "2i", 0.2598, 0.9548, 0.0279], ["H", "2i", 0.2102, 0.5809, 0.568], ["H", "2i", 0.2385, 0.0863, 0.5057], ["H", "2i", 0.1365, 0.742, 0.9033], ["H", "2i", 0.3221, 0.1394, 0.6508], ["H", "2i", 0.4959, 0.7664, 0.1745], ["H", "2i", 0.3438, 0.6479, 0.0322], ["H", "2i", 0.4567, 0.0708, 0.103], ["H", "2i", 0.4356, 0.3833, 0.0569], ["Yb", "2i", 0.0615, 0.6507, 0.2584], ["C", "2i", 0.218, 0.2333, 0.3318], ["C", "2i", 0.2237, 0.4645, 0.9074], ["C", "2i", 0.3095, 0.7253, 0.4332], ["C", "2i", 0.3036, 0.1571, 0.4608], ["C", "2i", 0.3891, 0.6588, 0.5804], ["C", "2i", 0.4486, 0.3313, 0.3444], ["C", "2i", 0.4299, 0.5542, 0.9789], ["C", "2i", 0.4652, 0.7451, 0.5195], ["C", "2i", 0.5142, 0.4323, 0.282], ["O", "2i", 0.0426, 0.5418, 0.892], ["O", "2i", 0.1088, 0.6296, 0.4148], ["O", "2i", 0.1435, 0.1317, 0.6686], ["O", "2i", 0.1924, 0.8579, 0.9104], ["O", "2i", 0.2853, 1.0137, 0.0952], ["O", "2i", 0.231, 0.317, 0.8579], ["O", "2i", 0.3245, 0.8012, 0.1913], ["O", "2i", 0.2563, 0.5166, 0.7185], ["O", "2i", 0.3367, 0.4629, 0.235], ["O", "2i", 0.3848, 0.8007, 0.3761]], "relaxed_in": "r²SCAN+rVV10", "starting_structure": "a measured one from the Crystallography Open Database"}, "values": {"magnetic_order": "ferromagnetic", "kind_of_order_is_decided_in_this_method": false, "net_moment_μB_per_formula_unit": 1.0, "magnetisation_T": 0.036, "site_moments_μB": {"Yb": 0.95}, "with_spin_orbit": {"sizes_of_spin_moments_μB": {"Yb": 0.88}, "net_spin_moment_μB_per_formula_unit": 0.91}, "without_it_on_the_same_k_points": {"sizes_of_spin_moments_μB": {"Yb": 0.95}, "net_spin_moment_μB_per_formula_unit": 1.0}}, "ground_state": {"method": "r²SCAN+rVV10", "program": "dft", "energy_above_hull_meV_per_atom": 115}, "notes_on_the_results": {"notes": ["The lowest orders that were compared lie within 1 meV per magnetic atom of each other, so in this method the crystal would order only below about 10 K, if at all, unless other pairs of spins couple more strongly.", "Its volume ends 9% smaller than in the measured structure from which it began. The calculation leaves out thermal and zero-point expansion.", "The magnetic order is undecided, since the lowest states are too close to rank with confidence. One of them has opposed spins and no net moment, and the values are for another.", "This is the lowest state found from 22 collinear starts. With the full k-points, and relaxed only where that promised a gain, the best other state, in which the share of Yb–Yb pairs that are opposed is none at 5.27 Å, all at 7.44 Å, all at 8.00 Å and all at 8.48 Å, lies within 0.1 meV per Yb of it.", "The ground state's band edges weren't searched for again with spin–orbit coupling, so its gap with that may be too wide."]}}